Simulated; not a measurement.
{"formula": "Na3In2GaO6", "space_group": "C2/m", "property": "spin–orbit splittings at the band edges", "method": {"name": "r²SCAN with spin–orbit coupling", "program": "dft", "known_error": "In our tests on 11 semiconductors with no atom heavier than tellurium, r²SCAN's split-off energies were typically 5% under the measured ones (in Carrier and Wei, arXiv:cond-mat/0403409), while its gaps are usually too narrow, and its spin splittings have had only one test against measurement (Sakano et al., arXiv:1205.3005)."}, "notes": ["The bands, and so the gap, were made self-consistent with spin–orbit coupling, with no atom moved.", "The crystal has an inversion, which with time reversal keeps every level twofold, so no band's spins are split.", "Coordinates of k are in the reciprocal axes of the conventional cell.", "The remaining notes are on the crystal's structure and ground state.", "The gap in r²SCAN is typically 20 to 30% too narrow, by our tests."], "values": {"r²SCAN_gap_without_the_coupling_eV": 2.97, "r²SCAN_gap_with_the_coupling_eV": 2.97, "valence_top_at": "near k = (0.33, 1, −0.25)", "conduction_bottom_at": "Γ", "valence_spin_splitting_meV": 0, "valence_spin_splitting_coefficient_α_eV_Å": 0, "conduction_spin_splitting_meV": 0, "conduction_spin_splitting_coefficient_α_eV_Å": 0}, "structure": {"cell": {"a": 5.467, "b": 9.477, "c": 5.701, "beta": 108.65}, "sites": [["Na", "2a", 0, 0, 0], ["Na", "4g", 0, 0.336, 0], ["In", "4h", 0, 0.1669, 0.5], ["Ga", "2d", 0, 0.5, 0.5], ["O", "4i", 0.2561, 0, 0.7058], ["O", "8j", 0.2263, 0.3431, 0.7091]], "relaxed_in": "r²SCAN", "starting_structure": "a calculated one from the Alexandria database"}, "ground_state": {"method": "r²SCAN", "program": "dft", "energy_above_hull_meV_per_atom": 24, "magnetic_order": "none"}, "notes_on_the_results": {"notes": ["Without the coupling, neither edge is a threefold level that lies clear of the other bands, so no split-off energy is given."]}, "run_times": {"this_property": ["r²SCAN+SOC single point with band energies (12 atoms, 80 k-points, with a search for the band edges over many further k-points): 15 s on 16 vCPUs (Intel Xeon)."]}}